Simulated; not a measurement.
{"formula": "Mn3Fe", "space_group": "Pmm2", "property": "electric field gradients and quadrupole couplings", "method": {"name": "r²SCAN", "program": "dft", "known_error": "In our tests on 74 crystals, none a known magnet or with a U, 83 quadrupole couplings lay typically 10% from the measured ones, but small ones can be far off, and in four salts with nearly degenerate d orbitals Fe's Mössbauer splittings were mostly 1.6 to 3 times too large."}, "notes": ["The gradients are for atoms at rest. Vzz is the tensor's principal value of largest size. A coupling is the size of eQVzz/h, for the isotope's tabulated quadrupole moment Q (Stone, IAEA, INDC(NDS)-0833, 2021). A site's number counts its element's sites in the structure's order.", "The gradients are those of the magnetic state, whose order, uneven filling of the orbitals or slight distortion can give a site a gradient or an asymmetry that the structure's symmetry forbids. Where it makes a site's atoms differ, the largest is given. An NQR line leaves out the hyperfine field of that order, which would split it.", "The remaining notes are on the crystal's structure and ground state.", "r²SCAN puts the magnetic metals Cr, Fe and Co too low in energy beside many of their compounds, so one that has been made can seem unstable, most of all where that element is among its competing phases.", "r²SCAN can give a metal moments that are too large, or that the real one lacks, and can choose the wrong order.", "r²SCAN's large moments on Mn made several metals' volumes over 5% too large in our tests."], "caution": "Some of these results are doubtful; see the notes after them.", "values": {"sites": {"Mn1": {"Vzz_1e21_V_per_m2": -1.65, "asymmetry": 0.39, "Vzz_axis": "along b", "isotope": "55Mn", "quadrupole_coupling_size_MHz": 13.2, "highest_NQR_line_MHz": 3.84}, "Mn2": {"Vzz_1e21_V_per_m2": -3.21, "asymmetry": 0.23, "Vzz_axis": "along c", "isotope": "55Mn", "quadrupole_coupling_size_MHz": 25.6, "highest_NQR_line_MHz": 7.6}, "Mn3": {"Vzz_1e21_V_per_m2": -3.18, "asymmetry": 0.12, "Vzz_axis": "along c", "isotope": "55Mn", "quadrupole_coupling_size_MHz": 25.4, "highest_NQR_line_MHz": 7.59}, "Fe": {"Vzz_1e21_V_per_m2": -1.67, "asymmetry": 0.8}}}, "structure": {"cell": {"a": 2.653, "b": 4.378, "c": 4.77}, "sites": [["Mn", "1a", 0, 0, 0], ["Mn", "1b", 0, 0.5, 0.3153], ["Mn", "1c", 0.5, 0, 0.5057], ["Fe", "1d", 0.5, 0.5, 0.8268]], "relaxed_in": "r²SCAN", "starting_structure": "a calculated one from the Alexandria database"}, "ground_state": {"method": "r²SCAN", "program": "dft", "energy_above_hull_meV_per_atom": 102, "magnetic_order": "antiferromagnetic"}, "notes_on_the_results": {"notes": ["By Löwdin's projections, Mn1's d orbitals hold 5.73 electrons, and dxy + dx²−y² − (dxz + dyz)/2 − dz² is −0.03, with z along the axis of Vzz; Mn2's d orbitals hold 5.66 electrons, and dxy + dx²−y² − (dxz + dyz)/2 − dz² is −0.09, with z along the axis of Vzz; Mn3's d orbitals hold 5.66 electrons, and dxy + dx²−y² − (dxz + dyz)/2 − dz² is −0.12, with z along the axis of Vzz. These counts move charge from anions to cations, so they compare only between sites with like neighbours, and to about 0.03 electron. A positive imbalance makes Vzz more positive, but uneven p orbitals, which aren't counted, often outweigh it.", "At Fe, a coarser mesh of k-points may change the gradient by up to a quarter, or by 0.04 × 10²¹ V/m² where it is small.", "The remaining notes are on the crystal's structure and ground state.", "Another structure of this formula, one built by analogy with a form of FeNi₃, in space group P4/mmm, lies 53 meV per atom below the crystal."]}, "run_times": {"this_property": ["r²SCAN single point with electric field gradients, 2 runs (8 atoms, spin-polarised): 31 s (1,650 k-points) and 54 s (3,432 k-points) on 16 vCPUs (AMD EPYC).", "r²SCAN single point (8 atoms, 792 k-points, spin-polarised): 21 s on 16 vCPUs (AMD EPYC).", "Together these used 28 vCPU-minutes."]}}